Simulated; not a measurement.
{"formula": "Ca2CoPdN", "space_group": "P4/mmm", "property": "magnetic ground state among collinear orders", "method": {"name": "r²SCAN", "program": "dft", "known_error": "On metals of V to Ni other than oxides and halides in our tests, it told rightly whether a magnet has a net moment or is an antiferromagnet in 82 of 96, made strong magnets' net moments 14% too large on average, and gave moments to 13 of 22 that have no magnetic order. Its competing phases and elements may have used any of our builds. Put on one zero, their energies agreed within 0.13 meV per atom in nine of ten, but about one magnetic run in fifty ended in another state."}, "notes": ["The moments are spins alone, and a site's is that within a sphere whose radius is about 0.4 of its atom's shortest bond.", "Plain r²SCAN's moments in the antiferromagnetic metals that we tested were about right where the measured ones are large, but 1 to 2 μB too high where those are about 2 μB or less. Plain r²SCAN also gives moments, small or large, to many metals that have no magnetic order.", "r²SCAN puts the magnetic metals Cr, Fe and Co too low in energy beside many of their compounds, so this crystal's energy above the hull may be too high."], "caution": "Some of these results are doubtful; see the notes after them.", "values": {"magnetic_order": "antiferromagnetic", "kind_of_order_is_decided_in_this_method": true, "net_moment_μB_per_formula_unit": 0.0, "site_moments_μB": {"Co": [1.38, -1.38]}, "list_of_orders": [{"order": "the ground state's order (spins opposed in all of the Co–Co pairs at 3.54 Å and half at 4.99 Å)", "energy_meV_per_magnetic_atom": -328}, {"order": "spins opposed in all of the Co–Co pairs at 3.54 Å and all at 4.99 Å", "energy_meV_per_magnetic_atom": -305}, {"order": "spins opposed in half of the Co–Co pairs at 3.54 Å and half at 4.99 Å", "energy_meV_per_magnetic_atom": -133}, {"order": "spins opposed in none of the Co–Co pairs at 3.54 Å and all at 4.99 Å", "energy_meV_per_magnetic_atom": -18.7}, {"order": "parallel spins", "energy_meV_per_magnetic_atom": 0}]}, "structure": {"cell": {"a": 4.994, "c": 3.537}, "sites": [["Ca", "2e", 0, 0.5, 0.5], ["Co", "1a", 0, 0, 0], ["Pd", "1c", 0.5, 0.5, 0], ["N", "1b", 0, 0, 0.5]], "relaxed_in": "r²SCAN", "starting_structure": "a calculated one from the Alexandria database"}, "ground_state": {"method": "r²SCAN", "program": "dft", "energy_above_hull_meV_per_atom": 42}, "notes_on_the_results": {"notes": ["By their coarse meshes of k-points, the list's energies can be several meV off.", "Spins are opposed in all of the Co–Co pairs at 3.54 Å and in half at 4.99 Å. The spins form alternating (101) layers, 2.9 Å apart. The pairs that N bridges at over 140° are Co–N–Co at 3.54 Å (180°), all opposed.", "This is the lowest state found from 16 collinear starts. The list's distances and energies, per Co, are from rougher runs with fewer k-points, on one structure close to the final one. With the two compared states relaxed and with the full k-points, this state lies 263 meV per Co below parallel spins.", "The ground state's bands, in r²SCAN, touch or overlap only slightly, and that functional can close a real gap."]}}